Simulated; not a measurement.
{"formula": "Ag2HgCl2F2", "space_group": "C2/m", "property": "effective masses", "method": {"name": "r²SCAN without spin–orbit coupling or phonons, as the bare bands' conductivity masses, averaged over each edge's carriers at 300 K", "program": "The DFT code and BoltzTraP2 26.3.1"}, "notes": ["A carrier's mass is the harmonic mean over directions.", "The distance to the next band is the least at one k-point, among the states within 0.1 eV of the edge.", "Spin–orbit coupling on its heavy atoms can change the masses markedly.", "Coordinates of k are in the reciprocal axes of the conventional cell.", "The remaining notes are on the crystal's structure and ground state.", "r²SCAN puts Cu's and Ag's filled d levels too high, so such a compound's gap is typically 1 to 2 eV too narrow, and can close."], "caution": "Some of these results are doubtful; see the notes after them.", "values": {"electron_mass_mₑ": 0.37, "electron_masses_by_direction_mₑ": {"along b": 0.34, "at 2° from c": 0.37, "at 2° from the normal to the bc plane": 0.4}, "electron_density_of_states_mass_mₑ": 0.36, "effective_density_of_conduction_states_at_300_K_per_cm3": 5.4e+18, "conduction_bottom_at": "Γ", "distance_to_the_next_conduction_band_eV": 3.88, "hole_mass_mₑ": 1.9, "hole_masses_by_direction_mₑ": {"along b": 0.8, "at 16° from a": 3.1, "at 16° from the normal to the ab plane": 22}, "hole_density_of_states_mass_mₑ": 4.9, "effective_density_of_valence_states_at_300_K_per_cm3": 2.7e+20, "valence_top_at": "zone-boundary point k = (1, 0, −0.5)", "distance_to_the_next_valence_band_eV": 0.06}, "structure": {"cell": {"a": 12.819, "b": 3.854, "c": 6.232, "beta": 114.61}, "sites": [["Ag", "4i", 0.2215, 0, 0.725], ["Hg", "2a", 0, 0, 0], ["Cl", "4i", 0.4024, 0, 0.1765], ["F", "4i", 0.1655, 0, 0.3119]], "relaxed_in": "r²SCAN", "starting_structure": "a calculated one from the Alexandria database"}, "ground_state": {"method": "r²SCAN", "program": "dft", "energy_above_hull_meV_per_atom": 50, "magnetic_order": "none"}, "notes_on_the_results": {"notes": ["The gap of these bands, 1.01 eV, is well under HSE06's with spin–orbit coupling, 2.05, so their edges may be other states than the real ones, or have other shapes."], "on_the_method": {"known_error": "These bands' gap is far from HSE06's, which our tests don't cover, and a light band's mass can then be off by a factor of two or more."}}, "run_times": {"this_property": ["r²SCAN single point with band energies (7 atoms, 64 k-points, bands at 112 k-points): 28 s on 4 vCPUs (Intel Xeon).", "r²SCAN single point with band energies, 4 runs (7 atoms, 64 k-points): from 8 s (bands at 296 k-points) to 9 s (bands at 258 k-points) on 16 vCPUs (Intel Xeon), summing to 33 s.", "BoltzTraP2, band interpolation and Boltzmann transport (7 atoms, 5 bands, 626 irreducible k-points): 10 s on 4 vCPUs (AMD EPYC).", "Together these used 11 vCPU-minutes."]}}